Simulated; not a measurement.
{"fragment": "SiF3", "formula": "SiF3", "face": "Pt(111)", "about": "Part of a network of reactions for the thermal atomic layer deposition of Pt on itself. The slab was cut from the crystal at rev-vdW-DF2's lattice (a = 3.954 Å), and is 6.8 Å thick, with its lowest 50% of atoms held. In rev-vdW-DF2's tests of this slab with Cl, CO and an adatom, a finer k-mesh than the energies' moved an energy of adsorption by up to 0.02 eV (1.5%), a wider cell (where the site was the same) by 0.03 eV (1.7%), and more held layers by 0.04 eV (2.7%), where the percentages are of those energies' mean size.", "method": "Plane-wave PAW DFT. rev-vdW-DF2 made the structures and vibrations, from starts that learned potentials proposed, and r²SCAN+rVV10, optB88-vdW and RPBE are single points on those structures. optB88-vdW is close kin to rev-vdW-DF2, so their agreement shows little, and RPBE has no dispersion, so it binds large fragments too weakly. A star marks what is adsorbed. Each fragment is alone in its cell on a clean face, where a film that grows is crowded and rough. Energies are electronic, with no zero-point energy unless they say so. The slab is Pt76, with its lowest 38 atoms held, in a cell of 1.29 nm² by 22.5 Å, with a dipole correction. Its k-mesh is 2×2 shifted for structures and 3×3 shifted for energies, which are extrapolated from a Gaussian smearing of 0.2 eV. Each energy had a search for lower electronic states. rev-vdW-DF2's also tested for a magnet, and the other methods have spin only where it found one. Free molecules and solids were relaxed in rev-vdW-DF2 too, in cells and meshes of their own, and each method has one cutoff for them and the slab. Atoms count as bonded within 1.22 times the sum of their covalent radii plus 0.1 Å, and hollows of different stacking aren't told apart. Wavenumbers are with the slab held still, so by the reduced mass the stretch of a bond to one of its atoms is too low, by up to about half where that atom is much the lighter.", "search": "The learned potential PET-MAD relaxed 112 starts, which were made by docking it at random sites. It then tried 64 changes to the lowest. Another learned potential relaxed 144 more starts. DFT relaxed 5 of the proposed structures.", "known_errors": ["Against 9 binding energies of H, O and small molecules on Ru, Rh and Ir, derived from measurements, the mean absolute error was 0.33 eV (29% of the mean size) in rev-vdW-DF2, 0.49 (43%) in r²SCAN+rVV10, 0.33 (29%) in optB88-vdW and 0.29 (25%) in RPBE. In rev-vdW-DF2, all of them were too strong. RPBE's error is mostly that of NH₃ and two alkanes, which it binds too weakly or not at all. In rev-vdW-DF2, 7 differences between them of over 0.2 eV (0.61 on average) were 25% off, and 100% had the right sign. So rev-vdW-DF2 missed our pass mark (0.2 eV and 25%, with differences under 50% off and 85% right in sign). Trends between faces are barely tested. No measured case had a halogen, a precursor or a large ligand, or was on Mo or a compound.", "A random 75 early fragments were searched again, about three times as hard and from another seed. In rev-vdW-DF2 that found a state over 0.1 eV lower (3% of a mean formation energy) in 6 of them, by at most 0.8 eV. The larger ones among them had had about 50 to 65 starts on PET-MAD, where later ones have 112."], "formation_energy_eV": {"reaction": "3 HF(g) + SiH4(g) → SiF3* + 3.5 H2(g)", "rev-vdW-DF2": -5.16, "r²SCAN+rVV10": -5.67, "optB88-vdW": -5.35, "RPBE": -4.24, "range": "1.43 eV, 28% of their mean size (0.51 eV without RPBE)", "signs": "agree"}, "in_rev-vdW-DF2": {"bonded": "Si to 1 Pt", "bonds_to_the_slab_Å": {"Si2–Pt(s)": [2.28]}, "own_bonds_Å": {"F1–Si2": 1.6, "Si2–F3": 1.6, "Si2–F4": 1.6}, "bader_charge_e": 0.47, "bader_charges_e": {"F1": -0.85, "Si2": 3.0, "F3": -0.85, "F4": -0.85}, "work_function_eV": {"clean": 5.95, "with_it": 6.35}, "d_band_centre_of_the_bonded_atoms_when_clean_eV": -2.18, "largest_move_of_a_slab_atom_Å": 0.15, "wavenumbers_cm-1": "13 30 31 161 162 191 301 301 442 784 889 889", "structure_Å": "F1 0.00 0.00 3.06; Si2 -1.39 0.49 2.43; F3 -1.65 1.94 3.05; F4 -2.51 -0.46 3.06; Pt(s) -1.39 0.49 0.15"}, "run_times": ["a search for a fragment's poses with the learned potential PET-MAD (80 atoms): 612 s on 16 vCPUs (Intel Xeon).", "relaxations with a learned potential, and not DFT (80 atoms): 17 s on one shared H100.", "rev-vdW-DF2 relaxation of a slab, 6 runs (76 to 80 atoms): 65 to 854 s each on 16 vCPUs (AMD EPYC, Intel Xeon).", "rev-vdW-DF2 single point on a slab, with a search for lower electronic states, 3 runs (76 to 80 atoms): 46 to 573 s each on 16 vCPUs (AMD EPYC, Intel Xeon).", "r²SCAN+rVV10 single point on a slab, with a search for lower electronic states, 2 runs (76 to 80 atoms): 208 to 715 s each on 16 vCPUs (AMD EPYC, Intel Xeon).", "optB88-vdW single point on a slab, with a search for lower electronic states, 2 runs (76 to 80 atoms): 71 to 128 s each on 16 vCPUs (AMD EPYC, Intel Xeon).", "RPBE single point on a slab, with a search for lower electronic states, 2 runs (76 to 80 atoms): 78 to 93 s each on 16 vCPUs (AMD EPYC, Intel Xeon).", "rev-vdW-DF2 force constants of an adsorbate by finite differences in the DFT code (80 atoms): 469 s on 16 vCPUs (AMD EPYC)."]}